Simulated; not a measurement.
{"formula": "Ag4Mo5O17", "space_group": "P-1", "property": "electric field gradients and quadrupole couplings", "method": {"name": "r²SCAN", "program": "dft", "known_error": "In our tests on 74 crystals, 83 quadrupole couplings of various elements lay typically 10% from the measured ones, and within 25% four times in five, though small ones can be far off."}, "notes": ["The gradients are for atoms at rest. Vzz is the tensor's principal value of largest size. A coupling is the size of eQVzz/h, for the isotope's tabulated quadrupole moment Q (Stone, IAEA, INDC(NDS)-0833, 2021). A site's number counts its element's sites in the structure's order.", "The remaining notes are on the crystal's structure and ground state.", "r²SCAN puts Cu's and Ag's filled d levels too high, so such a compound's gap is typically 0.8 to 1.5 eV too narrow, and can close."], "caution": "Some of these results are doubtful; see the notes after them.", "values": {"sites": {"Ag1": {"Vzz_1e21_V_per_m2": 3.33, "asymmetry": 0.77}, "Ag2": {"Vzz_1e21_V_per_m2": -4.87, "asymmetry": 0.88}, "Ag3": {"Vzz_1e21_V_per_m2": -4.55, "asymmetry": 0.18}, "Ag4": {"Vzz_1e21_V_per_m2": -11.8, "asymmetry": 0.56}, "Mo1": {"Vzz_1e21_V_per_m2": 7.64, "asymmetry": 0.46, "isotope": "95Mo", "quadrupole_coupling_size_MHz": 4.07, "highest_NQR_line_MHz": 1.17}, "Mo2": {"Vzz_1e21_V_per_m2": 9.83, "asymmetry": 0.6, "isotope": "95Mo", "quadrupole_coupling_size_MHz": 5.23, "highest_NQR_line_MHz": 1.48}, "Mo3": {"Vzz_1e21_V_per_m2": 7.68, "asymmetry": 0.81, "isotope": "95Mo", "quadrupole_coupling_size_MHz": 4.09, "highest_NQR_line_MHz": 1.11}, "Mo4": {"Vzz_1e21_V_per_m2": 9.79, "asymmetry": 0.72, "isotope": "95Mo", "quadrupole_coupling_size_MHz": 5.21, "highest_NQR_line_MHz": 1.44}, "Mo5": {"Vzz_1e21_V_per_m2": 8.93, "asymmetry": 0.6, "isotope": "95Mo", "quadrupole_coupling_size_MHz": 4.75, "highest_NQR_line_MHz": 1.34}, "O1": {"Vzz_1e21_V_per_m2": 1.96, "asymmetry": 0.27, "Vzz_axis": "at 87° to its shortest bond (to Mo)", "isotope": "17O", "quadrupole_coupling_size_MHz": 1.21, "highest_NQR_line_MHz": 0.359}, "O2": {"Vzz_1e21_V_per_m2": 3.04, "asymmetry": 0.6, "Vzz_axis": "at 84° to its shortest bond (to Mo)", "isotope": "17O", "quadrupole_coupling_size_MHz": 1.88, "highest_NQR_line_MHz": 0.532}, "O3": {"Vzz_1e21_V_per_m2": -4.53, "asymmetry": 0.66, "Vzz_axis": "at 82° to its shortest bond (to Mo)", "isotope": "17O", "quadrupole_coupling_size_MHz": 2.8, "highest_NQR_line_MHz": 0.784}, "O4": {"Vzz_1e21_V_per_m2": 2.34, "asymmetry": 0.65, "Vzz_axis": "at 46° to its shortest bond (to Mo)", "isotope": "17O", "quadrupole_coupling_size_MHz": 1.45, "highest_NQR_line_MHz": 0.405}, "O5": {"Vzz_1e21_V_per_m2": 2.43, "asymmetry": 0.61, "Vzz_axis": "at 80° to its shortest bond (to Mo)", "isotope": "17O", "quadrupole_coupling_size_MHz": 1.51, "highest_NQR_line_MHz": 0.425}, "O6": {"Vzz_1e21_V_per_m2": -2.27, "asymmetry": 0.85, "Vzz_axis": "at 56° to its shortest bond (to Mo)", "isotope": "17O", "quadrupole_coupling_size_MHz": 1.41, "highest_NQR_line_MHz": 0.381}, "O7": {"Vzz_1e21_V_per_m2": -4.42, "asymmetry": 0.25, "Vzz_axis": "along a", "isotope": "17O", "quadrupole_coupling_size_MHz": 2.74, "highest_NQR_line_MHz": 0.811}, "O8": {"Vzz_1e21_V_per_m2": -1.86, "asymmetry": 0.59, "Vzz_axis": "at 44° to its shortest bond (to Mo)", "isotope": "17O", "quadrupole_coupling_size_MHz": 1.15, "highest_NQR_line_MHz": 0.326}, "O9": {"Vzz_1e21_V_per_m2": 2.43, "asymmetry": 0.51, "Vzz_axis": "at 82° to its shortest bond (to Mo)", "isotope": "17O", "quadrupole_coupling_size_MHz": 1.51, "highest_NQR_line_MHz": 0.432}, "O10": {"Vzz_1e21_V_per_m2": -1.76, "asymmetry": 0.74, "Vzz_axis": "at 51° to its shortest bond (to Mo)", "isotope": "17O", "quadrupole_coupling_size_MHz": 1.09, "highest_NQR_line_MHz": 0.301}, "O11": {"Vzz_1e21_V_per_m2": 5.59, "asymmetry": 0.9, "Vzz_axis": "at 13° to its shortest bond (to Mo)", "isotope": "17O", "quadrupole_coupling_size_MHz": 3.46, "highest_NQR_line_MHz": 0.93}, "O12": {"Vzz_1e21_V_per_m2": -3.9, "asymmetry": 0.34, "Vzz_axis": "at 86° to its shortest bond (to Mo)", "isotope": "17O", "quadrupole_coupling_size_MHz": 2.42, "highest_NQR_line_MHz": 0.709}, "O13": {"Vzz_1e21_V_per_m2": -3.34, "asymmetry": 0.93, "Vzz_axis": "at 85° to its shortest bond (to Mo)", "isotope": "17O", "quadrupole_coupling_size_MHz": 2.07, "highest_NQR_line_MHz": 0.552}, "O14": {"Vzz_1e21_V_per_m2": 4.15, "asymmetry": 1.0, "isotope": "17O", "quadrupole_coupling_size_MHz": 2.57, "highest_NQR_line_MHz": 0.679}, "O15": {"Vzz_1e21_V_per_m2": 2.13, "asymmetry": 0.86, "Vzz_axis": "at 59° to its shortest bond (to Mo)", "isotope": "17O", "quadrupole_coupling_size_MHz": 1.32, "highest_NQR_line_MHz": 0.357}, "O16": {"Vzz_1e21_V_per_m2": 6.11, "asymmetry": 0.58, "Vzz_axis": "at 18° to its shortest bond (to Mo)", "isotope": "17O", "quadrupole_coupling_size_MHz": 3.78, "highest_NQR_line_MHz": 1.07}, "O17": {"Vzz_1e21_V_per_m2": -4.63, "asymmetry": 0.85, "Vzz_axis": "at 84° to its shortest bond (to Mo)", "isotope": "17O", "quadrupole_coupling_size_MHz": 2.86, "highest_NQR_line_MHz": 0.777}}}, "structure": {"cell": {"a": 7.255, "b": 9.674, "c": 11.415, "alpha": 108.03, "beta": 92.97, "gamma": 106.81}, "sites": [["Ag", "2i", 0.0476, 0.2896, 0.0809], ["Ag", "2i", 0.1741, 0.8949, 0.2727], ["Ag", "2i", 0.2127, 0.7707, 0.5325], ["Ag", "2i", 0.3086, 0.4786, 0.4068], ["Mo", "2i", 0.157, 0.4499, 0.6818], ["Mo", "2i", 0.268, 0.0459, 0.8509], ["Mo", "2i", 0.3635, 0.1861, 0.6208], ["Mo", "2i", 0.375, 0.628, 0.0265], ["Mo", "2i", 0.4913, 0.2128, 0.1908], ["O", "2i", 0.0359, 0.4893, 0.2644], ["O", "2i", 0.0641, 0.0921, 0.8942], ["O", "2i", 0.0982, 0.3956, 0.5172], ["O", "2i", 0.1128, 0.267, 0.7028], ["O", "2i", 0.1684, 0.6733, 0.0642], ["O", "2i", 0.2284, 0.8623, 0.8626], ["O", "2i", 0.2305, 0.0077, 0.679], ["O", "2i", 0.2301, 0.1006, 0.4738], ["O", "2i", 0.28, 0.2565, 0.2192], ["O", "2i", 0.331, 0.4428, 0.0318], ["O", "2i", 0.3392, 0.5891, 0.8501], ["O", "2i", 0.3383, 0.6624, 0.6649], ["O", "2i", 0.4105, 0.8418, 0.3975], ["O", "2i", 0.4314, 0.3921, 0.646], ["O", "2i", 0.439, 0.0264, 0.1986], ["O", "2i", 0.4493, 0.1665, 0.0079], ["O", "2i", 0.4458, 0.2482, 0.8285]], "relaxed_in": "r²SCAN", "starting_structure": "a guess, made by putting other elements into another crystal's structure, and relaxing or resizing it with learned potentials"}, "ground_state": {"method": "r²SCAN", "program": "dft", "energy_above_hull_meV_per_atom": 0, "magnetic_order": "none"}, "notes_on_the_results": {"notes": ["By Löwdin's projections, O11's p orbital along the axis of Vzz holds 1.55 electrons, and the two across it 1.71 each on average; O16's p orbital along the axis of Vzz holds 1.54 electrons, and the two across it 1.71 each on average; O17's p orbital along the axis of Vzz holds 1.73 electrons, and the two across it 1.61 each on average. These counts move charge from anions to cations, so they compare only between sites with like neighbours, and to about 0.03 electron. In our tests an imbalance of under 0.2 electron followed the gradient poorly.", "Where the asymmetry is near 1, Vzz's sign and axis say little."]}, "run_times": {"this_property": ["r²SCAN single point with electric field gradients (52 atoms, 60 k-points): 31 s on 16 vCPUs (AMD EPYC).", "r²SCAN single point (52 atoms, 60 k-points): 68 s on 16 vCPUs (AMD EPYC).", "Together these used 26 vCPU-minutes."]}}